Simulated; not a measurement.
{"formula": "CeAsO3", "space_group": "P2_1/m", "property": "magnetic ordering temperature, exchange couplings and magnons", "method": {"name": "r²SCAN+U (U = 1 eV on Ce) fit to collinear orders' energies, with a classical Monte Carlo", "program": "The DFT code and UppASD 6.0.2", "known_error": "Our tests had too few crystals with such spins to give its error."}, "notes": ["These values belong to the calculated collinear order, which may well not be the real one, and another order would have others.", "The couplings are from the energies of collinear orders, with the relaxed crystal held. 17 runs were made, in cells of up to 20 atoms. The k-meshes have 36 to 60 points.", "The Curie–Weiss temperature is much rougher than an ordering temperature, and can have the wrong sign where couplings compete.", "With the same couplings, quantum spins S would have mean-field and Curie–Weiss temperatures (S + 1)/S times as large as these classical ones.", "With a U the couplings and magnons may still be too strong. Classical spins order too low, which can hide that in the temperature.", "The remaining notes are on the crystal's structure and ground state.", "A real form can lie above another if it is made at high pressure or temperature. DFT can also misrank two forms, as r²SCAN puts rutile above anatase, and hcp Co above bcc.", "In our tests on UO₂, CeO₂ and CeF₃, the gap in r²SCAN+U was about 1 to 3 eV too narrow (against the measured gaps in Chen and Kaltsoyannis, J. Phys. Chem. C 126, 11426, 2022; Lukens et al., Chemical Science, 2023; and Itoh et al., Journal of Luminescence, 2009).", "r²SCAN+U can choose the wrong magnetic order, or give one to a crystal that really has none."], "caution": "Some of these results are doubtful; see the notes after them.", "structure": {"cell": {"a": 4.413, "b": 5.287, "c": 6.166, "beta": 105.45}, "sites": [["Ce", "2e", 0.1626, 0.25, 0.296], ["As", "2e", 0.4224, 0.25, 0.8544], ["O", "2e", 0.8301, 0.25, 0.88], ["O", "4f", 0.3064, 0.0023, 0.657]], "relaxed_in": "r²SCAN+U (U = 1 eV on Ce)", "starting_structure": "a calculated one from the Materials Project"}, "values": {"curie_temperature_K": null}, "ground_state": {"method": "r²SCAN+U", "program": "dft", "energy_above_hull_meV_per_atom": 21, "magnetic_order": "ferromagnetic", "kind_of_order_is_decided_in_this_method": false}, "notes_on_the_results": {"notes": ["Because of the f moments of Ce, none of the figures below is given as a value.", "They are fitted to E = −Σ J e·e over pairs of unit vectors, so a positive J favours parallel spins. There are 7 couplings, out to 6.2 Å, which take in those of longer bonds. The fit misses the energies by 0.00 meV per spin, where those energies span 0.17 meV per spin. The spins are Ce 1.0 μB, by the orders' net moments. Spin–orbit coupling is left out, and the functional describes the f moments of Ce badly, so what follows may be far from the truth.", "The chief couplings in meV, each with the first atom's number of such neighbours: Ce–Ce +0.02 (2 at 4.16 Å), +0.05 (2 at 4.27 Å), −0.03 (2 at 4.42 Å), +0.01 (2 at 4.42 Å), +0.02 (2 at 5.29 Å), 0.00 (2 at 5.91 Å), +0.01 (2 at 6.17 Å).", "All of one atom's couplings add up to: Ce +0.17 meV.", "Cooled in UppASD, the model ends in a spiral with a period of about 15 Å, 0.01 meV per spin below this order. That gain is 9.4% of the cooled state's energy. In that state the Ce–Ce pairs at 4.16 Å that are parallel in this order have a mean cosine of +0.29, and the Ce–Ce pairs at 4.42 Å that are parallel in this order have a mean cosine of +0.31.", "In a classical Monte Carlo (UppASD) the cooled state orders at 0.41 K, against 0.71 K in mean field. That state isn't the collinear order that was calculated. The Curie–Weiss temperature is +0.65 K for these classical spins.", "The remaining notes are on the crystal's structure and ground state.", "Another structure of this formula, one from the Materials Project in space group P2_1/c, lies 14 meV per atom below the crystal.", "The magnetic order is undecided, since the lowest states are too close to rank with confidence.", "The gap depends on the order: in r²SCAN+U and on the same k-points, another state, with opposed spins and no net moment, has a gap that is 0.06 eV wider."]}, "run_times": {"this_property": ["r²SCAN+U single point, 14 runs (spin-polarised): from 36 s (10 atoms, 60 k-points) to 92 s (20 atoms, 36 k-points) on 4 vCPUs (AMD EPYC), summing to 15 min.", "r²SCAN+U single point, 3 runs (20 atoms, 36 k-points, spin-polarised): 20 to 24 s each on 16 vCPUs (AMD EPYC), summing to 65 s.", "UppASD, classical Heisenberg Monte Carlo temperature scan with the model's ground state (2 spins and 14 couplings per cell, supercells of some thousands of spins): 34 s on 16 vCPUs (AMD EPYC).", "Together these used 86 vCPU-minutes."]}}